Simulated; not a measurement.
{"formula": "CdSiSb2", "space_group": "I-42d", "property": "point defect", "of": {"defect": "interstitial H"}, "method": {"name": "HSE06 supercell at one k-point, with the atoms held where r²SCAN+rVV10 left them after a search in PBEsol, and corrected for its size", "program": "VASP 6.6.1, with our DFT code for the band gap and the permittivities, our DFT code for the step to the valence-band top, and pydefect 0.10.1 for the correction", "known_error": "Hydrogen's levels were 0.09 eV from measured ones on average in eight semiconductors. Any check of this hybrid's levels against measurement, here or in the notes, used r²SCAN's step from the supercell's highest filled level to the valence-band top. None was repeated with the hybrid's own step, which is used here. That step is calculated in our DFT code, and is taken to be the same in VASP."}, "notes": ["Charges from +1 to −1 were calculated, in a supercell of 48 atoms whose images lie 11.6 Å apart. There, at one mean-value k-point, away from Γ, VASP relaxed ten defect structures with PBEsol, and then, with r²SCAN+rVV10, the best at each charge that the defect held. A relaxation stops, often at its first step in the second functional, once it is predicted to gain under 4 meV more in the first or 8 meV in the second, and that gain is counted. One that runs out of steps may have up to 50 meV left. The size correction (after Kumagai and Oba) uses a static permittivity of 16.0.", "Only its likeliest places were calculated, so a lower one may have been missed. Only the nearest neighbours are listed, so longer bonds may be left out.", "The remaining notes are on the crystal's structure and ground state.", "Without spin–orbit coupling, a narrow gap in r²SCAN+rVV10 of a compound of Sb, Te, Hg or Tl can be too wide as well as too narrow.", "With spin–orbit coupling a gap in r²SCAN+rVV10 is usually too narrow, so it needn't be nearer the real one than the gap without."], "structure": {"cell": {"a": 6.318, "c": 11.984}, "sites": [["Cd", "4a", 0, 0, 0], ["Si", "4b", 0, 0, 0.5], ["Sb", "8d", 0.2788, 0.25, 0.125]], "relaxed_in": "r²SCAN+rVV10", "starting_structure": "a calculated one from the Alexandria database"}, "values": {"host_band_gap_eV": 0.94, "stable_charges": [1, -1], "transition_levels": [{"charges": "+1/-1", "above_valence_band_eV": 0.4, "below_conduction_band_eV": 0.54}]}, "ground_state": {"method": "r²SCAN+rVV10", "program": "our DFT code", "energy_above_hull_meV_per_atom": 79, "magnetic_order": "none"}, "notes_on_the_results": {"notes": ["VASP then ran HSE06 on three of the defect's structures and on the perfect cell, with the atoms held. Those are the states that were stable in r²SCAN or might become so, and the hybrid hasn't tested any other charge. The valence-band top is the perfect cell's highest level, moved by HSE06's own step from its k-point to the true top, and the gap of 0.9 eV is HSE06's by our DFT code. These values leave out spin–orbit coupling, which narrows the ground state's gap by 0.14 eV. The step from the perfect cell's highest filled level to the valence-band top is 0.42 eV, by two HSE06 runs in our DFT code on r²SCAN+rVV10's structures: the perfect supercell at its one k-point, and the crystal's own cell on a k-mesh. Having only one k-point shifts that level, usually downwards through the exact exchange, and counting the step from it cancels that error.", "As the Fermi level rises through the gap, the defect's charge goes from +1 to −1. (+1/−1) lies 0.40 eV above the valence-band top and 0.54 eV below the conduction-band bottom. It takes more than one electron at once (negative U), and there the charge 0 lies 0.39 eV higher by a hydrogen-like estimate.", "Counting from the valence-band top, the study from r²SCAN+rVV10's energies, in the same gap, has (+1/−1) at 0.27 eV.", "At a charge of +1, it has 1 Sb at 1.75 Å and 1 Cd at 2.09 Å. At a charge of −1, it has 1 Si at 1.49 Å, and one Si atom has moved 1.0 Å towards it."]}, "run_times": {"this_property": ["Our DFT code, r²SCAN single point, 2 runs (8 atoms): 6 s (36 k-points) and 9 s (200 k-points) on 4 vCPUs (AMD EPYC).", "Our DFT code, r²SCAN single point with band energies, 2 runs (8 atoms, 5×5×5 k-mesh): 9 s (bands at 3 k-points) and 19 s (bands at 61 k-points) on 4 vCPUs (AMD EPYC).", "Our DFT code, HSE06 single point with band energies (8 atoms, 75 k-points, bands at 2 k-points): 62 s on 16 vCPUs (AMD EPYC).", "Our DFT code, r²SCAN single point with band energies (8 atoms, 75 k-points, bands at 4 k-points): 15 s on 4 vCPUs (Intel Xeon).", "Our DFT code, r²SCAN DFPT Γ-point phonons, permittivity and Born charges with their ground state (8 atoms, 200 k-points, further k-points of its own for the field's response): 1.9 min on 16 vCPUs (Intel Xeon).", "pydefect, finite-size charge corrections, 12 runs: 2 to 3 s each on 4 vCPUs (AMD EPYC), summing to 29 s.", "Our DFT code, HSE06 single point of the perfect supercell for the step to the valence-band top (48 atoms, 1 k-point): 27 s on 16 vCPUs (Intel Xeon).", "Our DFT code, HSE06 single point with band edges for the step to the valence-band top (8 atoms, 125 k-points): 28 s on 16 vCPUs (Intel Xeon).", "Its runs, timed or not, include those on the perfect crystal, and the semilocal search for the defect's structures."]}}